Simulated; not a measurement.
{"formula": "CaBiGaB2O7", "space_group": "Cmm2", "property": "effective masses", "method": {"name": "r²SCAN without spin–orbit coupling or phonons, as the bare bands' conductivity masses, averaged over each edge's carriers at 300 K", "program": "The DFT code and BoltzTraP2 26.3.1"}, "notes": ["A carrier's mass is the harmonic mean over directions.", "The distance to the next band is the least at one k-point, among the states within 0.1 eV of the edge.", "Spin–orbit coupling on its heavy atoms can change the masses markedly.", "Coordinates of k are in the reciprocal axes of the conventional cell.", "The remaining notes are on the crystal's structure and ground state.", "With spin–orbit coupling a gap in r²SCAN is usually too narrow, so it needn't be nearer the real one than the gap without."], "caution": "Some of these results are doubtful; see the notes after them.", "structure": {"cell": {"a": 10.483, "b": 10.482, "c": 4.794}, "sites": [["Ca", "4e", 0, 0.1622, 0], ["Bi", "4d", 0.3326, 0, 0.0084], ["Ga", "4c", 0.25, 0.25, 0.5054], ["B", "4d", 0.1311, 0, 0.4488], ["B", "4e", 0, 0.3646, 0.5611], ["O", "2a", 0, 0, 0.3476], ["O", "2b", 0, 0.5, 0.6568], ["O", "4d", 0.1448, 0, 0.7445], ["O", "4e", 0, 0.3501, 0.2695], ["O", "8f", 0.1146, 0.3068, 0.7131], ["O", "8f", 0.1923, 0.1141, 0.2986]], "relaxed_in": "r²SCAN", "starting_structure": "a calculated one from the Materials Project"}, "values": {"electron_mass_mₑ": 0.96, "electron_masses_by_direction_mₑ": {"along c": 0.79, "along a": 0.82, "along b": 1.6}, "electron_density_of_states_mass_mₑ": 0.97, "effective_density_of_conduction_states_at_300_K_per_cm3": 2.4e+19, "conduction_bottom_at": "zone-boundary point k = (0, 0, 0.5)", "distance_to_the_next_conduction_band_eV": 0.76, "hole_mass_mₑ": 3.9, "hole_masses_by_direction_mₑ": {"along c": 2.4, "along b": 3.6, "along a": 12}, "hole_density_of_states_mass_mₑ": 4.1, "effective_density_of_valence_states_at_300_K_per_cm3": 2.1e+20, "valence_top_at": "Γ", "distance_to_the_next_valence_band_eV": 0.11}, "ground_state": {"method": "r²SCAN", "program": "dft", "energy_above_hull_meV_per_atom": 2, "magnetic_order": "none"}, "notes_on_the_results": {"notes": ["The remaining notes are on the crystal's structure and ground state.", "Without spin–orbit coupling, a wide gap in r²SCAN of an oxide of Bi is typically within about 10% of the measured edge of absorption."], "on_the_method": {"known_error": "We have no test on bands as narrow as its holes', whose masses depend strongly on the functional, and whose real carriers often hop as small polarons."}}, "run_times": {"this_property": ["r²SCAN single point with band energies, 5 runs (24 atoms, 45 k-points): from 12 s (bands at 46 k-points) to 42 s (bands at 320 k-points) on 16 vCPUs (AMD EPYC), summing to 2.5 min.", "BoltzTraP2, band interpolation and Boltzmann transport (24 atoms, 3 bands, 473 irreducible k-points): 5 s on 4 vCPUs (AMD EPYC).", "Together these used 41 vCPU-minutes."]}}